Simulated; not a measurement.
{"formula": "EuEr2S4", "space_group": "Pnma", "property": "altermagnetism and spin splitting", "method": {"name": "r²SCAN", "program": "our DFT code", "known_error": "Its classing of a given order agreed with a second analysis for all 137 antiferromagnets in our tests, so it is as sure as the calculated order and structure."}, "notes": ["These values belong to the calculated collinear order, which may well not be the real one, and another order would have others.", "The class leaves out the moments of the 4f electrons that are held in the core, and so holds only while those have no order of their own.", "The remaining notes are on the crystal's structure and ground state.", "Er is calculated as trivalent, with its 4f electrons held in the core, so their moment and levels are left out. Its PAW file is pslibrary's, regenerated with an added f projector that was set by agreement with VASP.", "r²SCAN can make the volume of a compound of divalent Eu 5% too small.", "r²SCAN puts europium's filled 4f states too high, so the real gap may be much wider than r²SCAN's.", "r²SCAN can choose the wrong magnetic order, or give one to a crystal that really has none."], "caution": "Some of these results are doubtful; see the notes after them.", "values": {"is_altermagnet_without_the_4f_moments_of_Er": false, "largest_spin_moment_within_a_sphere_without_the_4f_moments_of_Er_μB": 6.84, "best_other_order_less_best_altermagnet_meV_per_magnetic_atom": -0.4}, "structure": {"cell": {"a": 11.856, "b": 3.929, "c": 14.14}, "sites": [["Eu", "4c", 0.2419, 0.25, 0.1627], ["Er", "4c", 0.0658, 0.25, 0.3891], ["Er", "4c", 0.0826, 0.25, 0.9002], ["S", "4c", 0.0883, 0.25, 0.5783], ["S", "4c", 0.2936, 0.25, 0.8246], ["S", "4c", 0.3697, 0.25, 0.529], ["S", "4c", 0.4753, 0.25, 0.2844]], "relaxed_in": "r²SCAN", "starting_structure": "a calculated one from the Materials Project"}, "ground_state": {"method": "r²SCAN", "program": "our DFT code", "energy_above_hull_meV_per_atom": 0, "magnetic_order_without_the_4f_moments_of_Er": "antiferromagnetic", "kind_of_order_is_decided_in_this_method": false}, "notes_on_the_results": {"notes": ["In the calculated order, spins are parallel out to 3.93 Å, and opposed in all of the Eu–Eu pairs at 6.42 Å and in none at 7.34 Å. The real crystal's pattern can be another.", "It isn't an altermagnet, since an inversion takes one spin's atoms to the other's, which makes the two spins' bands the same at every k-point. Of the orders that were searched, the best altermagnet lies within 1 meV per Eu of it, which is too close to rank. That compares the best order of each sort on the structure and k-points of the search's rougher runs, and so leaves out what each gains by relaxing.", "The remaining notes are on the crystal's structure and ground state.", "The magnetic order is undecided, since the lowest states are too close to rank with confidence."]}}